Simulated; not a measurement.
{"formula": "Rb2ZnPt2O6", "space_group": "C2/m", "property": "band gap", "method": {"name": "HSE06, without phonons or spin–orbit coupling, but for the values that name the coupling", "program": "dft", "known_error": "We have no test on such crystals, and in our tests on nine compounds of Pd, Pt or Ir without moments, none an oxide, fluoride or chloride, HSE06 missed the measured gap by 0.3 eV on average, either way."}, "notes": ["If this gap lies between the filled and the empty d levels of Pt, excitations within that shell can absorb light far below it.", "HSE06's band edges were sought on its k-mesh, at points where the ground state's bands lie at or near their edges, and where its own levels pointed to a narrower gap. So a place that symmetry doesn't fix is usually taken from those bands, and is only rough.", "The change that spin–orbit coupling makes to the gap is from HSE06 made self-consistent with it.", "Coordinates of k are in the reciprocal axes of the conventional cell."], "values": {"band_gap_eV": 3.6, "gap_type": "indirect", "valence_top_at": "zone-boundary point k = (0, 1, 0)", "conduction_bottom_at": "near k = (0.66, 0, −0.37)", "least_direct_gap_eV": 3.7, "least_direct_gap_at": "near k = (0.7, 0, −0.27)", "band_gap_with_spin_orbit_eV": 3.54, "least_direct_gap_with_spin_orbit_eV": 3.68}, "structure": {"cell": {"a": 5.441, "b": 9.469, "c": 6.525, "beta": 105.44}, "sites": [["Rb", "4g", 0, 0.1651, 0], ["Zn", "2c", 0, 0, 0.5], ["Pt", "4h", 0, 0.3338, 0.5], ["O", "4i", 0.2951, 0, 0.341], ["O", "8j", 0.2216, 0.1719, 0.6569]], "relaxed_in": "r²SCAN", "starting_structure": "a guess, made by putting other elements into another crystal's structure, and relaxing or resizing it with learned potentials"}, "ground_state": {"method": "r²SCAN", "program": "dft", "energy_above_hull_meV_per_atom": 0, "band_gap_eV": 2.34, "band_gap_with_spin_orbit_eV": 2.24, "magnetic_order": "none"}, "run_times": {"this_property": ["HSE06 single point with band energies, 2 runs (11 atoms): 12 s (3×3×3 k-mesh, bands at 3 k-points) and 27 s (80 k-points, bands at 8 k-points) on 16 vCPUs (Intel Xeon).", "HSE06+SOC single point with band energies (11 atoms, 3×3×3 k-mesh, bands at 3 k-points): 1.9 min on 16 vCPUs (Intel Xeon).", "Together these used 41 vCPU-minutes."]}}